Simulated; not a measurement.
{"material": "amorphous Sn₇₄Hf₂₆ oxide", "nominal_atomic_percent": {"Hf": 8.67, "O": 66.67, "Sn": 24.67}, "how_its_cells_were_made": "The learned potential PET-MAD-S 1.6 cooled 6 melts of about 102 atoms (starting temperature 4000 to 4400 K) at 89 to 96 K/ps, with its pressure corrected to DFT's, to 45% of their starting temperature, and then to 300 K in a few ps. VASP, in r²SCAN+rVV10 without spin, then relaxed each glass's atoms and volume at 0 K. Springs kept the hot anions from pairing. So fast a quench leaves more disorder than a real glass has, and the composition may really crystallise or unmix.", "cell": "Number 6 of 6. One cell's values scatter about the glass's.", "atoms_in_the_cell": {"Hf": 9, "O": 68, "Sn": 25}, "structure": {"method": "A learned potential's quench, last relaxed in r²SCAN+rVV10 by our DFT code.", "cubic_cell_side_angstrom": 10.85, "positions_angstrom": {"Hf": [[1.41, 10.13, 9.7], [4.89, 5.73, 0.56], [9.24, 0.64, 3.9], [10.22, 4.55, 7.84], [3.01, 4.34, 3.02], [9.17, 8.41, 7.52], [1.28, 7.49, 6.96], [4.49, 7.45, 3.38], [10.81, 6.43, 3.75]], "O": [[9.62, 5.1, 4.71], [5.01, 4.46, 2.21], [6.23, 6.09, 6.76], [6.11, 3.35, 5.34], [2.02, 0.43, 3.35], [0.41, 7.89, 5.08], [5.68, 9.35, 3.29], [0.42, 3.04, 6.61], [3.13, 3.22, 4.8], [10.72, 0.07, 5.4], [0.7, 7.61, 2.26], [3.25, 6.34, 2.03], [3.37, 2.15, 7.17], [3.38, 7.61, 7.72], [5.16, 1.35, 9.53], [9.1, 2.53, 8.06], [7.0, 5.26, 0.04], [4.19, 5.69, 4.36], [5.3, 1.46, 3.76], [6.52, 6.98, 3.98], [9.92, 5.24, 2.1], [1.98, 9.32, 6.13], [0.43, 9.0, 0.17], [4.51, 8.08, 5.41], [5.33, 6.71, 9.53], [10.74, 2.24, 3.31], [7.9, 10.41, 4.79], [6.18, 1.35, 7.08], [3.02, 5.77, 10.5], [0.4, 5.96, 10.67], [7.52, 4.55, 3.48], [0.14, 0.71, 8.8], [2.9, 8.57, 10.57], [6.03, 2.13, 1.2], [2.22, 5.92, 6.03], [5.42, 7.59, 1.39], [8.11, 2.1, 2.98], [9.13, 7.69, 3.23], [4.0, 0.11, 5.32], [6.54, 3.7, 8.51], [8.52, 10.36, 7.79], [4.03, 4.57, 7.38], [8.92, 1.93, 5.56], [6.09, 9.56, 10.15], [7.88, 7.64, 8.63], [10.35, 6.54, 7.25], [3.15, 10.08, 8.58], [3.01, 8.93, 3.37], [1.52, 3.69, 1.32], [4.62, 10.68, 1.33], [1.34, 5.06, 3.69], [8.05, 9.82, 1.97], [8.86, 5.2, 9.19], [10.49, 10.07, 3.01], [1.42, 4.91, 8.21], [2.84, 2.74, 9.79], [10.82, 3.46, 9.58], [8.77, 7.51, 0.44], [2.23, 0.59, 0.29], [5.56, 9.43, 7.72], [0.33, 8.82, 8.23], [7.77, 1.28, 9.95], [8.79, 3.39, 0.44], [4.95, 3.86, 10.45], [10.49, 0.98, 0.8], [8.32, 7.71, 5.8], [3.32, 2.25, 2.17], [8.32, 4.66, 6.75]], "Sn": [[4.01, 10.76, 3.25], [7.0, 5.88, 8.67], [4.05, 1.61, 0.39], [7.6, 8.66, 4.09], [6.27, 3.04, 3.02], [7.66, 5.8, 5.19], [6.24, 9.43, 1.27], [4.27, 6.28, 6.31], [1.64, 4.32, 10.23], [3.85, 9.54, 6.66], [1.8, 7.2, 0.66], [9.73, 1.88, 10.09], [7.52, 2.82, 6.75], [9.83, 8.73, 1.58], [9.39, 3.7, 3.2], [1.25, 1.67, 1.83], [6.91, 3.14, 10.57], [9.19, 5.59, 0.29], [2.23, 3.91, 6.53], [10.3, 1.23, 6.95], [4.46, 8.51, 9.31], [1.19, 9.65, 4.29], [4.47, 3.07, 8.63], [4.63, 1.99, 5.6], [6.72, 0.04, 8.63]]}}, "density": {"method": "The volume that VASP's r²SCAN+rVV10 gave after the learned potential's quench.", "known_error": "It was 4% from the measured density (root mean square) in 45 oxide glasses and dense films.", "g_per_cm3": 7.36}, "thermal_conductivity": {"method": "Calculated by the harmonic theory of Allen and Feldman, in r²SCAN+rVV10 without spin, by our plane-wave PAW DFT code. That relaxed the cell's atoms again at its volume, to 0.003 eV/Å, and found its force constants by perturbation theory, at 500 eV and Γ. They were interpolated to 4×4×4 wavevectors, with the long-ranged forces of the Born charges. A mode's diffusivity sums its couplings to the others by the heat flux, and we gave that sum's delta function a Gaussian's standard deviation of 1.1 meV, which is four spacings of the lower half of the modes. The modes have Bose–Einstein statistics, and the structure is frozen at every temperature. Anharmonicity, the long free paths of sound waves, any electrons' heat and a film's interfaces are left out.", "known_error": "It usually reads low, and it failed its check on films. For about 55 bulk oxide glasses at room temperature, it gave a median 0.8 of the measured value, and 0.65 to 1.1 for eight in ten. About a quarter of those were measured as diffusivities, which we multiplied by our own heat capacities. For 19 oxide and nitride films the median was 0.8 too, but that range was 0.5 to 1.6, and it predicted the changes between one laboratory's films no better than assuming none. In–Zn and In–Ga–Zn oxides read 0.45 to 0.75, and no oxide of Hf or Zr could be checked. Other temperatures are nearly unchecked, and the cold values can be much lower still, as Si₃N₄'s was at 100 K.", "at_300_k_w_per_m_k": 0.789, "along_x_y_and_z_at_300_k_w_per_m_k": [0.816, 0.753, 0.799], "by_temperature_w_per_m_k": {"100 K": 0.399, "150 K": 0.546, "200 K": 0.655, "250 K": 0.733, "300 K": 0.789, "400 K": 0.859, "500 K": 0.897, "600 K": 0.92}}, "dielectric_response": {"method": "Perturbation theory in r²SCAN+rVV10 by our DFT code, on a shifted 2×2×2 mesh, with the ions' part from the harmonic modes at Γ. One soft mode can dominate that part in a cell.", "known_error": "These weren't themselves checked against measurements. In 356 oxide cells both constants were a median 2% above those of a method in VASP, whose static constant erred by about 25% against measured oxides. That one was 1.6 to 1.8 times too high for five of nine films with much La or Zr, and only 0.4 to 0.6 of the four highest measured constants, those of Nb₂O₅, SrTa₂O₆, LaLuO₃ and a bismuth borate.", "electronic_dielectric_constant": 4.28, "static_dielectric_constant": 15.8, "mean_born_charges_e": {"Hf": 4.97, "O": -2.2, "Sn": 4.18}}, "run_times": ["r²SCAN+rVV10 relaxation, perturbation theory with a field and Allen–Feldman sums in our DFT code (102 atoms): 665 s on 16 vCPUs (AMD EPYC)."]}